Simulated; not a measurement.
{"formula": "YMg2ZrAu4", "space_group": "P4/mmm", "property": "Bader charges", "method": {"name": "r²SCAN, with Bader's analysis of the density", "program": "our DFT code", "known_error": "In our tests on over 100 crystals, our DFT code's and VASP's mean charges of an element differed by 0.01 e in the median, and by about 0.3 e at most, in perchlorates, where our DFT code's match a calculation with all the electrons."}, "notes": ["A Bader charge is not an oxidation state: in a salt it's usually smaller, and in an alloy it also counts how the atoms share the space.", "Our own script averages the atoms' charges, and gives any maximum of the density on a bond between two like atoms of a non-metal or metalloid to those atoms.", "Electrons between the atoms, as in an electride, count as an atom's unless the density has a maximum there.", "The values leave out spin–orbit coupling."], "values": {"mean_charges_e": {"Y": 1.77, "Mg": 1.58, "Zr": 1.75, "Au": -1.67}, "mean_basin_volumes_Å3": {"Y": 14.7, "Mg": 6.2, "Zr": 13.8, "Au": 29.0}}, "structure": {"cell": {"a": 4.814, "c": 6.772}, "sites": [["Y", "1a", 0, 0, 0], ["Mg", "1b", 0, 0, 0.5], ["Mg", "1c", 0.5, 0.5, 0], ["Zr", "1d", 0.5, 0.5, 0.5], ["Au", "4i", 0, 0.5, 0.2679]], "relaxed_in": "r²SCAN", "starting_structure": "a calculated one from the Open Quantum Materials Database"}, "ground_state": {"method": "r²SCAN", "program": "our DFT code", "energy_above_hull_meV_per_atom": 0, "magnetic_order": "none"}, "run_times": {"this_property": ["Our DFT code, r²SCAN single point with Bader charges (8 atoms, 500 k-points): 24 s on 4 vCPUs (AMD EPYC)."]}}